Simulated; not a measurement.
{"formula": "CuFeS2", "space_group": "I-42d", "property": "the elastic constants, and the bulk, shear and Young's moduli, in a hybrid", "method": {"name": "small strains in a hybrid, starting from the crystal as relaxed in r²SCANh", "program": "dft", "run_in": "r²SCANh", "as_run": ["The DFT code strained the relaxed crystal in r²SCANh. Its stresses aren't corrected for its coarse k-mesh, since r²SCAN may not hold this insulator's state."], "in_general": "The crystal is strained slightly along each independent direction, in the hybrid that relaxed it and its own magnetic order. Each cell's atoms are relaxed on a coarse k-mesh, and r²SCAN's change of stress on a fine one corrects for that, except in a magnetic or correlated insulator, or where a strain nearly closes r²SCAN's gap. The moduli are Hill's means at 0 K. The DFT code relaxes the crystal and each strained cell's atoms, and gives the stresses. Our own scripts combine them and fit the constants."}, "notes": ["The DFT code strained the relaxed crystal in r²SCANh. Its stresses aren't corrected for its coarse k-mesh, since r²SCAN may not hold this insulator's state."], "structure": {"cell": {"a": 5.286, "c": 10.448}, "sites": [["Cu", "4a", 0, 0, 0], ["Fe", "4b", 0, 0, 0.5], ["S", "8d", 0.2549, 0.25, 0.125]], "relaxed_in": "r²SCANh", "starting_structure": "a measured one from the Crystallography Open Database"}, "values": {"bulk_modulus_in_GPa": 83, "shear_modulus_in_GPa": 27, "Young's_modulus_in_GPa": 74}, "notes_on_the_results": {"notes": ["Elastic constants in GPa (atoms relaxed under strains of about 1%, x along a and y in the plane of a and b): C₁₁ = 109, C₁₂ = 69.9, C₁₃ = 71.4, C₃₃ = 105, C₄₄ = 35.6, C₆₆ = 35.5.", "A polycrystal, by Hill's mean: bulk modulus 83.3 GPa, shear modulus 27.4 GPa, Young's modulus 74.0 GPa, Poisson's ratio 0.35."]}, "run_times": {"this_calculation": ["r²SCANh relaxation in a fixed cell for the elastic constants, 5 runs (8 atoms, 75 k-points, spin-polarised): from 2.9 min (3 steps) to 26 min (7 steps) on 16 vCPUs, summing to 78 min."]}}